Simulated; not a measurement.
{"property": "hyperfine couplings of a paramagnetic defect, as ESR and ENDOR would see them", "host": "bixbyite Y₂O₃", "formula": "Y2O3", "defect": "Ge on a site of Y next to N on a site of O", "symbol": "Ge_Y–N_O", "charge": -1, "spin_S": "1/2", "lies_on": "site 2 of Y's 2 kinds (6 O at a mean 2.28 Å in the crystal)", "method": "Every coupling is calculated by DFT, and not measured, in the plane-wave PAW program VASP 6.6.1 (a patched build), with the tensors as in Szász, Hornos, Marsman and Gali (Phys. Rev. B 88, 075202). Each is under its method's name: the screened hybrid HSE06; DD-PBE0, an unscreened hybrid with a share of 1/ε∞ = 0.267 of exact exchange (with ε∞ from r²SCAN in our DFT code); the meta-GGA r²SCAN; or the GGA PBEsol. With less exact exchange a trapped carrier tends to spread further. The cell has 160 sites, on r²SCAN's lattice from our DFT code, with the Γ point alone, a cutoff of 400 eV and the PAW files Ge_d_GW, N, O and Y_sv. The starting structure and the spin came from an earlier search over sites, shapes and spins, in r²SCAN and HSE06 in our DFT code. HSE06 relaxed it at that spin, aiming at forces under 0.05 eV/Å. Each method was then made self-consistent at that one structure and spin, from HSE06's orbitals. The contact term includes VASP's perturbative term for the core's polarisation at N and O, which VASP finds with a GGA's potential in every method. It leaves out the frozen core's polarisation at Ge and Y. The calculation is scalar-relativistic, with no spin–orbit coupling, and so has no g shift and no orbital term. It has no vibrations either. Nuclear spins, moments and abundances are from EasySpin's table, after Stone (IAEA INDC(NDS)-0658 and 0650).", "lab_check": "For nuclei other than transition-metal guests' own, the method passed its check against 73 measured couplings of 45 centres: HSE06's median error in a coupling's size was 7%, with 65 within 30%. DD-PBE0's was 7%, r²SCAN's 10% and PBEsol's 19%. HSE06's median error in 16 measured quadrupole couplings' sizes was 8%, and 58 of 71 centres had the point group of their source's model. Signs weren't checked, and many of the measured values were read from abstracts or from others' tables. Another 8 measured centres have no finished calculation.", "known_error": "In tests in HSE06 on a few centres, the largest coupling of the atom with the most spin changed by up to 7% in a cell twice as large (5 centres, in SiC, AlN, Si₃N₄ and HfO₂), by up to 3% with a higher cutoff and finer grids (9 centres), and by under 1% when relaxed further (10). In the first two of those tests, weaker couplings changed by up to 11% and 6%. All of those were at the Γ point. For five more centres in smaller cells of InGaZnO₄, In₂O₃ and ZnO, three of them at a mean-value point, the higher cutoff and finer grids changed none by over 4%. In narrower gaps the spin reaches further, and the errors are larger: for Se⁺ in Si, in PBEsol, 512 sites on a mesh changed the nearest Si's coupling by about 20%, and a weaker one by over a factor of two. Each PAW file was tested on a few small radicals or free ions, against all-electron X2C in PySCF in the same functional, with the coupling's operator by our own code. Each isotope below has VASP's error in a for the worst test with s-like spin, and for the worst with pure p or d spin, whose a comes from polarisation alone, where there was such a test. Those errors are percentages of the all-electron HSE06 value, and a positive one lies on the side away from zero. With p or d spin, much of r²SCAN's and PBEsol's difference from HSE06 in a is this error in the core's treatment, so b and the atoms' spins compare the functionals more fairly. The field gradients weren't tested in that way. Quadrupole couplings of B, Zn, Ga, Ge and In may be somewhat off. Searching 61 defects again, with three times the random moves, found a lower state at 7 of their 183 stable charges (4%).", "definitions": "Couplings are for H = S·A·I, with the state's whole spin S, and include the sign of the isotope's magnetic moment. The isotropic part a is the contact term. The axial part b is half of the dipolar principal value of largest size, so an axial tensor has a + 2b along its axis and a − b across it. At g = 2, 28.0 MHz splits a line by 1 mT. Vzz is the electric field gradient's principal value of largest size, and η is |Vxx − Vyy|/|Vzz|. In the methods other than HSE06, b and Vzz are from the principal values whose axes lie nearest to HSE06's. An atom's spin is the net spin, in electrons, of all the space that is nearer to it than to any other atom, so a vacancy's is shared among its neighbours. The parts by angular momentum are those within its PAW sphere, which misses much of a diffuse orbital and can take in some of a neighbour's. Places are in Å from the defect's middle. They and the axes are in the Cartesian frame of the primitive cell below. A small v is a vacancy.", "notes": ["In the search this charge was never the lowest, at any Fermi level in the gap, so it would be seen only out of equilibrium, as after light or irradiation."], "structure_in_HSE06": {"in_words": "One Ge lies 0.44 Å from a 6-fold site of Y, with 1 N at 1.82 Å and 2 O at 1.91 to 1.95 Å. One N lies on a 4-fold site of O, with 1 Ge at 1.82 Å, 3 Y at 2.30 to 2.41 Å and 1 O at 2.91 Å. Those two atoms are 1.82 Å apart.", "atoms_as_element_x_y_z_spin": ["Ge -0.58 0.41 -0.56 0.47", "N 0.58 -0.41 0.56 0.16", "O 0.56 1.52 -1.61 0.08", "O -1.54 -0.67 -1.88 0.10", "Y 2.03 -2.07 -0.10 0.02", "Y 1.99 0.60 2.18 0.00", "Y -0.65 -1.70 2.18 0.00", "O -2.41 -1.08 1.02 0.02", "O -2.37 2.30 -1.86 0.04", "O -1.96 2.15 1.44 0.06", "O 0.55 -3.35 1.18 0.00", "O 3.52 -0.79 1.18 0.00", "O 1.00 -0.89 3.58 0.00"]}, "spin_on_all_atoms_by_element": {"HSE06": {"Ge": 0.47, "N": 0.16, "O": 0.33, "Y": 0.04}, "DD-PBE0": {"Ge": 0.47, "N": 0.16, "O": 0.33, "Y": 0.04}, "r²SCAN": {"Ge": 0.46, "N": 0.16, "O": 0.34, "Y": 0.05}, "PBEsol": {"Ge": 0.42, "N": 0.16, "O": 0.36, "Y": 0.07}}, "isotopes": {"⁷³Ge": {"I": "9/2", "γ/2π_MHz/T": -1.49, "Q_barn": -0.19, "natural_abundance_percent": 7.73, "tests_on_radicals": {"with s-like spin": {"all_electron_a_in_HSE06_MHz": -209, "VASP's_error_percent": {"HSE06": -3, "r²SCAN": -4, "PBEsol": 0}}, "with pure p spin": {"all_electron_a_in_HSE06_MHz": -60.2, "VASP's_error_percent": {"HSE06": -12, "r²SCAN": -18, "PBEsol": 1}}, "VASP's_error_in_b_in_HSE06_percent": -1}}, "¹⁴N": {"I": "1", "γ/2π_MHz/T": 3.078, "Q_barn": 0.02044, "natural_abundance_percent": 99.632, "tests_on_radicals": {"with s-like spin": {"all_electron_a_in_HSE06_MHz": 127, "VASP's_error_percent": {"HSE06": 2, "r²SCAN": 13, "PBEsol": 5}}, "with pure p spin": {"all_electron_a_in_HSE06_MHz": 26.2, "VASP's_error_percent": {"HSE06": 6, "r²SCAN": 67, "PBEsol": 22}}, "VASP's_error_in_b_in_HSE06_percent": 3}}, "¹⁷O": {"I": "5/2", "γ/2π_MHz/T": -5.774, "Q_barn": -0.0256, "natural_abundance_percent": 0.038, "tests_on_radicals": {"with s-like spin": {"all_electron_a_in_HSE06_MHz": -275, "VASP's_error_percent": {"HSE06": 3, "r²SCAN": 15, "PBEsol": 6}}, "with pure p spin": {"all_electron_a_in_HSE06_MHz": -58.8, "VASP's_error_percent": {"HSE06": 5, "r²SCAN": 69, "PBEsol": 19}}, "VASP's_error_in_b_in_HSE06_percent": 2}}, "⁸⁹Y": {"I": "1/2", "γ/2π_MHz/T": -2.095, "natural_abundance_percent": 100.0, "tests_on_radicals": {"with pure d spin": "none", "with s-like spin": {"all_electron_a_in_HSE06_MHz": -782, "VASP's_error_percent": {"HSE06": 3, "r²SCAN": 4, "PBEsol": 3}}, "VASP's_error_in_b_in_HSE06_percent": 8}}}, "about_the_shells": "No symmetry was imposed on the runs. The approximate point group has those of the crystal's operations that keep the nearby atoms within 0.07 Å (0.2 Å in a flexible network, if its bonds match), and the main spins and their couplings within 15%, in HSE06 or on a mesh if one was run. Spins and tensors are averaged over it, since the supercell and its k-point often have less symmetry than the defect. Where they split like nuclei by more than that, the group found is too low. A shell is the nuclei of one element that lie about as far from the defect's middle and whose principal values match within about 5% of the largest, by symmetry or by chance. Its values are their mean, and its place, neighbours and axis are those of one of them. Only the defect's own atoms, those with the most spin and the most strongly coupled are given, and none that lies nearly as close to the defect's image in the next cell. The values are for one frozen structure, whose spin can be gathered on fewer atoms than ESR finds. A real centre that hops or tunnels between like distortions shows their average, and one on another of the host's sites may differ.", "approximate_point_group": "C1", "shells": [{"nucleus": "⁷³Ge", "count": 1, "role": "the defect's own and the one with the most spin in HSE06", "place_Å": "-0.58 0.41 -0.56", "neighbours": "1 N at 1.82 Å and 2 O at 1.91 to 1.95 Å", "spin_on_each_atom": {"HSE06": 0.468, "DD-PBE0": 0.469, "r²SCAN": 0.457, "PBEsol": 0.416}, "spin_in_its_sphere_in_HSE06": {"s": 0.194, "p": 0.155, "d": 0.007}, "isotropic_a_MHz": {"HSE06": -687, "DD-PBE0": -692, "r²SCAN": -670, "PBEsol": -640}, "axial_b_MHz": {"HSE06": -18.6, "DD-PBE0": -18.8, "r²SCAN": -18.1, "PBEsol": -15.2}, "principal_values_in_HSE06_MHz": [-724, -669, -668], "axis_of_b_in_HSE06": "0.79 -0.58 -0.21", "quadrupole_coupling_eQVzz/h_MHz": {"HSE06": 65.2, "DD-PBE0": 65.8, "r²SCAN": 62.2, "PBEsol": 58.9}, "η_in_HSE06": 0.25}, {"nucleus": "¹⁴N", "count": 1, "role": "the defect's own", "place_Å": "0.58 -0.41 0.56", "from_the_nearest_atom_with_the_most_spin_Å": 1.82, "neighbours": "1 Ge at 1.82 Å and 3 Y at 2.30 to 2.41 Å", "spin_on_each_atom": {"HSE06": 0.159, "DD-PBE0": 0.16, "r²SCAN": 0.161, "PBEsol": 0.159}, "spin_in_its_sphere_in_HSE06": {"s": 0.01, "p": 0.108}, "isotropic_a_MHz": {"HSE06": 24.2, "DD-PBE0": 24.5, "r²SCAN": 27.6, "PBEsol": 23.5}, "core's_part_of_a_in_HSE06_MHz": -7.91, "axial_b_MHz": {"HSE06": 8.31, "DD-PBE0": 8.37, "r²SCAN": 8.51, "PBEsol": 7.74}, "principal_values_in_HSE06_MHz": [40.8, 16.0, 15.8], "axis_of_b_in_HSE06": "0.78 -0.59 0.21", "quadrupole_coupling_eQVzz/h_MHz": {"HSE06": 2.21, "DD-PBE0": 2.22, "r²SCAN": 2.17, "PBEsol": 2.05}, "η_in_HSE06": 0.51}, {"nucleus": "¹⁷O", "count": 1, "place_Å": "-1.54 -0.67 -1.88", "from_the_nearest_atom_with_the_most_spin_Å": 1.95, "neighbours": "1 Ge at 1.95 Å and 3 Y at 2.31 to 2.48 Å", "spin_on_each_atom": {"HSE06": 0.101, "DD-PBE0": 0.102, "r²SCAN": 0.101, "PBEsol": 0.103}, "spin_in_its_sphere_in_HSE06": {"s": 0.009, "p": 0.074}, "isotropic_a_MHz": {"HSE06": -79.2, "DD-PBE0": -80.0, "r²SCAN": -81.4, "PBEsol": -76.7}, "core's_part_of_a_in_HSE06_MHz": 11.4, "axial_b_MHz": {"HSE06": -15.1, "DD-PBE0": -15.3, "r²SCAN": -15.1, "PBEsol": -14.1}, "principal_values_in_HSE06_MHz": [-109, -64.1, -64.1], "axis_of_b_in_HSE06": "0.12 0.72 0.68", "quadrupole_coupling_eQVzz/h_MHz": {"HSE06": -4.96, "DD-PBE0": -4.97, "r²SCAN": -4.92, "PBEsol": -4.7}, "η_in_HSE06": 0.07}, {"nucleus": "¹⁷O", "count": 1, "place_Å": "0.56 1.52 -1.61", "from_the_nearest_atom_with_the_most_spin_Å": 1.91, "neighbours": "1 Ge at 1.91 Å and 3 Y at 2.32 to 2.40 Å", "spin_on_each_atom": {"HSE06": 0.078, "DD-PBE0": 0.078, "r²SCAN": 0.078, "PBEsol": 0.08}, "spin_in_its_sphere_in_HSE06": {"s": 0.007, "p": 0.059}, "isotropic_a_MHz": {"HSE06": -59.3, "DD-PBE0": -59.9, "r²SCAN": -60.7, "PBEsol": -56.7}, "core's_part_of_a_in_HSE06_MHz": 9.26, "axial_b_MHz": {"HSE06": -12.5, "DD-PBE0": -12.6, "r²SCAN": -12.6, "PBEsol": -11.8}, "principal_values_in_HSE06_MHz": [-84.3, -47.0, -46.8], "axis_of_b_in_HSE06": "0.79 0.17 -0.59", "quadrupole_coupling_eQVzz/h_MHz": {"HSE06": -4.13, "DD-PBE0": -4.12, "r²SCAN": -4.03, "PBEsol": -3.94}, "η_in_HSE06": 0.38}, {"nucleus": "¹⁷O", "count": 1, "place_Å": "-1.96 2.15 1.44", "from_the_nearest_atom_with_the_most_spin_Å": 2.98, "neighbours": "3 Y at 2.13 to 2.22 Å", "spin_on_each_atom": {"HSE06": 0.062, "DD-PBE0": 0.062, "r²SCAN": 0.062, "PBEsol": 0.063}, "spin_in_its_sphere_in_HSE06": {"s": 0.004, "p": 0.037}, "isotropic_a_MHz": {"HSE06": -34.2, "DD-PBE0": -34.6, "r²SCAN": -37.4, "PBEsol": -29.4}, "core's_part_of_a_in_HSE06_MHz": 5.71, "axial_b_MHz": {"HSE06": -7.47, "DD-PBE0": -7.53, "r²SCAN": -7.78, "PBEsol": -7.17}, "principal_values_in_HSE06_MHz": [-49.1, -26.8, -26.6], "axis_of_b_in_HSE06": "-0.41 0.55 0.73", "quadrupole_coupling_eQVzz/h_MHz": {"HSE06": -1.46, "DD-PBE0": -1.48, "r²SCAN": -1.63, "PBEsol": -1.62}, "η_in_HSE06": 0.79}, {"nucleus": "¹⁷O", "count": 1, "place_Å": "-2.37 2.30 -1.86", "from_the_nearest_atom_with_the_most_spin_Å": 2.9, "neighbours": "3 Y at 2.19 to 2.20 Å", "spin_on_each_atom": {"HSE06": 0.042, "DD-PBE0": 0.043, "r²SCAN": 0.042, "PBEsol": 0.043}, "spin_in_its_sphere_in_HSE06": {"s": 0.003, "p": 0.024}, "isotropic_a_MHz": {"HSE06": -23.3, "DD-PBE0": -23.6, "r²SCAN": -25.2, "PBEsol": -20.6}, "core's_part_of_a_in_HSE06_MHz": 3.73, "axial_b_MHz": {"HSE06": -4.99, "DD-PBE0": -5.04, "r²SCAN": -5.25, "PBEsol": -4.81}, "principal_values_in_HSE06_MHz": [-33.3, -18.3, -18.3], "axis_of_b_in_HSE06": "0.44 -0.60 0.67", "quadrupole_coupling_eQVzz/h_MHz": {"HSE06": -0.58, "DD-PBE0": -0.59, "r²SCAN": -0.62, "PBEsol": -0.5}, "η_in_HSE06": 0.76}, {"nucleus": "⁸⁹Y", "count": 1, "place_Å": "2.03 -2.07 -0.10", "from_the_nearest_atom_with_the_most_spin_Å": 3.64, "neighbours": "5 O at 2.24 to 2.35 Å and 1 N at 2.30 Å", "spin_on_each_atom": {"HSE06": 0.017, "DD-PBE0": 0.016, "r²SCAN": 0.018, "PBEsol": 0.02}, "spin_in_its_sphere_in_HSE06": {"s": 0.003, "p": 0.007, "d": 0.018, "f": 0.001}, "isotropic_a_MHz": {"HSE06": -15.0, "DD-PBE0": -15.0, "r²SCAN": -15.7, "PBEsol": -16.4}, "axial_b_MHz": {"HSE06": -1.06, "DD-PBE0": -1.07, "r²SCAN": -1.06, "PBEsol": -1.09}, "principal_values_in_HSE06_MHz": [-17.1, -14.0, -13.9], "axis_of_b_in_HSE06": "-0.52 0.70 0.49"}, {"nucleus": "¹⁷O", "count": 1, "place_Å": "-2.41 -1.08 1.02", "from_the_nearest_atom_with_the_most_spin_Å": 2.84, "neighbours": "3 Y at 2.15 to 2.21 Å", "spin_on_each_atom": {"HSE06": 0.019, "DD-PBE0": 0.019, "r²SCAN": 0.019, "PBEsol": 0.021}, "spin_in_its_sphere_in_HSE06": {"s": 0.001, "p": 0.01}, "isotropic_a_MHz": {"HSE06": -10.6, "DD-PBE0": -10.7, "r²SCAN": -11.6, "PBEsol": -9.92}, "core's_part_of_a_in_HSE06_MHz": 1.52, "axial_b_MHz": {"HSE06": -2.28, "DD-PBE0": -2.31, "r²SCAN": -2.46, "PBEsol": -2.18}, "principal_values_in_HSE06_MHz": [-15.2, -8.38, -8.29], "axis_of_b_in_HSE06": "0.30 0.79 -0.54", "quadrupole_coupling_eQVzz/h_MHz": {"HSE06": 0.82, "DD-PBE0": 0.84, "r²SCAN": 0.93, "PBEsol": 0.87}, "η_in_HSE06": 0.8}], "agreement_between_methods": {"about": "Each is against HSE06. The overlap is 1 − Σ|s − s′|/Σ(|s| + |s′|) over all atoms, and is 1 where their spins are the same. The counts and the mean are over the shells above that have a principal value of 5 MHz or more in HSE06, and the mean is of the changes' sizes, in the principal value whose axis lies nearest to that of HSE06's largest. DD-PBE0 has nearly HSE06's share of exact exchange in this host, so their agreement is little test.", "DD-PBE0": {"overlap_of_the_atoms'_spins": 1.0, "shells_with_the_same_sign_of_a": "8 of 8", "same_strongest_shell": true, "mean_change_in_the_largest_principal_value_percent": 1}, "r²SCAN": {"overlap_of_the_atoms'_spins": 0.99, "shells_with_the_same_sign_of_a": "8 of 8", "same_strongest_shell": true, "mean_change_in_the_largest_principal_value_percent": 5}, "PBEsol": {"overlap_of_the_atoms'_spins": 0.95, "shells_with_the_same_sign_of_a": "8 of 8", "same_strongest_shell": true, "mean_change_in_the_largest_principal_value_percent": 7}}, "host_crystal": {"space_group": "Ia-3", "primitive_cell_Å": ["5.3045 5.3045 5.3045", "5.3045 -5.3045 -5.3045", "-5.3045 5.3045 -5.3045"], "supercell_matrix": [[-1, 1, 0], [0, -1, 1], [1, 2, 1]], "nearest_image_Å": 15}, "run_times": ["a rough start in PBEsol or PBEsol+U, an HSE06 relaxation, and the couplings in HSE06 and then in the three other methods, in VASP (160 atoms): 7,533 s on 32 vCPUs (AMD EPYC)."]}